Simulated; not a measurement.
{"layers_of": "acac", "formula": "C5H7O2", "series": "Only the coverage changes.", "abbreviations": {"acac": "acetylacetonate, C5H7O2"}, "face": "RhAl(110)", "about": "Part of a network of reactions for the thermal atomic layer deposition of RhAl on itself. The slab was cut from the crystal at rev-vdW-DF2's lattice (a = 2.990 Å), and is 6.4 Å thick, with its lowest 50% of atoms held and Al and Rh outermost. In rev-vdW-DF2 it had the lowest surface energy of 8 endings of 5 low-index faces that aren't polar, each in its smallest cell, at chemical potentials midway between those of the film's equilibria with its two neighbouring solids. In rev-vdW-DF2's tests of this slab with Cl, CO and an adatom, a finer k-mesh than the energies' moved an energy of adsorption by up to 0.04 eV (2.3%), a wider cell (where the site was the same) by 0.009 eV (0.5%), and more held layers by 0.06 eV (3.7%), where the percentages are of those energies' mean size.", "method": "Plane-wave PAW DFT in our DFT code. rev-vdW-DF2 made the structures and vibrations, from starts that learned potentials proposed, and r²SCAN+rVV10, optB88-vdW and RPBE are single points on those structures. optB88-vdW is close kin to rev-vdW-DF2, so their agreement shows little. RPBE has no dispersion, so it binds large fragments too weakly, to the slab and to each other. A star marks what is adsorbed. Energies are electronic, with no zero-point energy unless they say so. PET-MAD ran with D3 dispersion. The slab is Al56Rh56, with its lowest 56 atoms held, in a cell of 1.77 nm² by 27.5 Å, with a dipole correction. Its k-mesh is 2×2 shifted for structures and 2×2 shifted for energies, which are extrapolated from a Gaussian smearing of 0.2 eV. Each energy had a search for lower electronic states. rev-vdW-DF2's also tested for a magnet, and the other methods have spin only where it found one. Each layer is the lowest that was found with every copy whole and touching the slab, and with no atom of the slab over about 1.8 Å from its site. It has to repeat with the cell, so an order that doesn't fit is missed. Copies may not come within bonding distance, of about 1.25 single bonds, except by metal, Si or B atoms, or as bare P. Nothing here tests a layer against breaking up, or against a compound of the film. The cell holds only a few copies, and some counts can't pack evenly in it. So where the binding jumps, and by how much, depends on the cell as well as on the ligand. ", "known_errors": ["Against 9 binding energies of H, O and small molecules on Ru, Rh and Ir, derived from measurements, the mean absolute error was 0.33 eV (29% of the mean size) in rev-vdW-DF2, 0.49 (43%) in r²SCAN+rVV10, 0.33 (29%) in optB88-vdW and 0.29 (25%) in RPBE. In rev-vdW-DF2, all of them were too strong. RPBE's error is mostly that of NH₃ and two alkanes, which it binds too weakly or not at all. In rev-vdW-DF2, 7 differences between them of over 0.2 eV (0.61 on average) were 25% off, and 100% had the right sign. So rev-vdW-DF2 missed our pass mark (0.2 eV and 25%, with differences under 50% off and 85% right in sign). Trends between faces are barely tested. No measured case had a halogen, a precursor or a large ligand, or was on Mo or a compound.", "Against the 7 densest layers seen in vacuum on Ru and Rh, the mean absolute error was 0.10 of a layer (17% of the mean size) in rev-vdW-DF2, 0.14 (23%) in r²SCAN+rVV10, 0.10 (17%) in optB88-vdW and 0.08 (14%) in RPBE. Ours end where one more molecule binds by under 30 kT, partly at assumed temperatures, and Cl's and Br's were 56% and 31% too dense in rev-vdW-DF2, though slow sticking may limit the measured ones. Against 2 measured falls of binding with coverage on Ru, the mean absolute error was 0.18 eV (41% of the mean size) in rev-vdW-DF2, 0.15 (34%) in r²SCAN+rVV10, 0.18 (40%) in optB88-vdW and 0.07 (16%) in RPBE. So rev-vdW-DF2 met our pass mark (20% in the layers, and 0.2 eV and 50% in the falls). No measured case was of a large ligand, or on Mo or a compound.", "For 42 random fragments and faces, a search twice as long from another seed differed by 0.010 eV a copy on average over 216 counts (4% of their mean change with coverage), and 0.24 at worst, where no atom of the slab had moved by over 0.8 Å. Where one had, it was 0.037 eV a copy on average over 69 counts (11% of their mean change with coverage), and 0.23 at worst.", "In 54 random cases with no spin in the narrower cells, VASP's r²SCAN+rVV10 gave the changes in a copy's mean energy with coverage within 0.011 eV of this program's on average (2.4% of their mean size), and 0.05 eV at worst."], "search": "At each count the learned potential PET-MAD began 48 to 96 relaxations, of ordered and random arrangements and of changes to the lowest. Another learned potential also ranked the lowest, with short anneals. DFT relaxed up to 5 of each count, and a lower one may exist.", "reaction": "5 CH4(g) + 2 H2O(g) → acac* + 8.5 H2(g)", "how_to_read": "A further copy's energy is the mean for those added since the row before. Structures have z from the clean slab's highest atom, and leave out H. Distances between copies leave out H.", "clean_face_in_rev-vdW-DF2": {"sides_Å": [[14.65, 0.0], [-4.88, 12.08]], "repeats_of_its_smallest_cell": 14, "work_function_eV": 5.02, "highest_atoms_Å": "Al 8.54 8.63 -2.18; Al 10.98 5.18 -2.18; Al 13.43 1.73 -2.18; Al 6.10 6.90 -2.18; Al 8.54 3.45 -2.18; Al 10.99 0.00 -2.18; Al 1.22 8.63 -2.18; Al 3.66 5.18 -2.18; Al 6.10 1.73 -2.18; Al 3.66 10.36 -2.18; Al -1.22 6.90 -2.18; Al 1.22 3.45 -2.18; Al 3.66 0.00 -2.18; Al -3.66 10.36 -2.18; Rh 6.10 9.49 -2.24; Rh 8.54 6.04 -2.24; Rh 10.99 2.59 -2.24; Rh 3.66 7.77 -2.24; Rh 6.10 4.32 -2.24; Rh 8.54 0.86 -2.24; Rh -1.22 9.49 -2.24; Rh 1.22 6.04 -2.24; Rh 3.66 2.59 -2.24; Rh 1.22 11.22 -2.24; Rh 10.98 7.77 -2.24; Rh -1.22 4.32 -2.24; Rh 1.22 0.86 -2.24; Rh 8.54 11.22 -2.24; Al 7.32 10.36 0.00; Al 9.76 6.90 0.00; Al 12.21 3.45 0.00; Al 4.88 8.63 0.00; Al 7.32 5.18 0.00; Al 9.76 1.73 0.00; Al 0.00 10.36 0.00; Al 2.44 6.90 0.00; Al 4.88 3.45 0.00; Al 7.32 0.00 0.00; Al -2.44 8.63 0.00; Al 0.00 5.18 0.00; Al 2.44 1.73 0.00; Al 0.00 0.00 0.00; Rh 7.32 7.77 -0.18; Rh 9.76 4.32 -0.17; Rh 12.21 0.86 -0.17; Rh 4.88 6.04 -0.18; Rh 7.32 2.59 -0.18; Rh 4.88 11.22 -0.18; Rh 0.00 7.77 -0.17; Rh 2.44 4.32 -0.18; Rh 4.88 0.86 -0.18; Rh 2.44 9.49 -0.18; Rh -2.44 6.04 -0.17; Rh 0.00 2.59 -0.18; Rh -2.44 11.22 -0.17; Rh 9.76 9.49 -0.18"}, "layers": [{"copies": 1, "per_nm²": 0.6, "each_further_copy_eV": {"rev-vdW-DF2": 4.12, "r²SCAN+rVV10": 4.58, "optB88-vdW": 3.94, "RPBE": 6.42, "range": "2.48 eV, 52% of their mean size (0.64 eV without RPBE)", "signs": "agree"}, "in_rev-vdW-DF2": {"copies_by_their_bonds": {"C to 1 Rh (×2); O to 1 Al (×2)": 1}, "bonds_to_the_slab_Å": {"C–Rh": "2.25 to 2.32", "O–Al": "1.83 to 1.90"}, "mean_bader_charge_e": -1.1, "work_function_eV": 4.4, "largest_move_of_a_slab_atom_Å": 0.26, "structure_Å": "C 3.06 -0.15 2.61; C 4.45 -0.10 2.02; O 5.02 -1.30 1.88; C 5.21 1.11 2.21; C 6.62 1.08 2.52; C 7.15 1.95 3.62; O 7.43 0.27 1.97"}}, {"copies": 2, "per_nm²": 1.1, "each_further_copy_eV": {"rev-vdW-DF2": 4.14, "r²SCAN+rVV10": 4.7, "optB88-vdW": 3.79, "RPBE": 6.14, "range": "2.35 eV, 50% of their mean size (0.91 eV without RPBE)", "signs": "agree"}, "mean_of_all_copies_eV": {"rev-vdW-DF2": 4.13, "r²SCAN+rVV10": 4.64, "optB88-vdW": 3.87, "RPBE": 6.28}, "in_rev-vdW-DF2": {"copies_by_their_bonds": {"O to 1 Al (×2)": 1, "C to 1 Rh (×2); O to 1 Al (×2)": 1}, "bonds_to_the_slab_Å": {"C–Rh": "2.25 to 2.31", "O–Al": "1.84 to 1.91"}, "to_the_nearest_other_copy_Å": "3.42", "mean_bader_charge_e": -1.05, "work_function_eV": 3.9, "largest_move_of_a_slab_atom_Å": 0.25, "structure_Å": "C -0.25 6.96 3.48; C -1.01 5.79 2.96; O -0.58 5.25 1.87; C -2.16 5.31 3.60; C -3.02 4.32 3.11; C -4.25 3.94 3.87; O -2.86 3.69 1.99; C 8.02 7.60 3.57; C 9.05 7.85 2.51; O 9.59 6.82 1.97; C 9.46 9.20 2.22; C 10.85 9.55 2.01; C 11.33 10.85 2.62; O 11.82 8.63 1.87"}}, {"copies": 3, "per_nm²": 1.7, "each_further_copy_eV": {"rev-vdW-DF2": 4.21, "r²SCAN+rVV10": 4.87, "optB88-vdW": 3.66, "RPBE": 5.92, "range": "2.26 eV, 48% of their mean size (1.21 eV without RPBE)", "signs": "agree"}, "mean_of_all_copies_eV": {"rev-vdW-DF2": 4.16, "r²SCAN+rVV10": 4.72, "optB88-vdW": 3.8, "RPBE": 6.16}, "in_rev-vdW-DF2": {"copies_by_their_bonds": {"O to 1 Al (×2)": 3}, "bonds_to_the_slab_Å": {"O–Al": "1.85 to 1.86"}, "to_the_nearest_other_copy_Å": "3.42 to 3.44", "mean_bader_charge_e": -0.98, "work_function_eV": 3.56, "largest_move_of_a_slab_atom_Å": 0.2, "structure_Å": "C 0.84 2.11 3.79; C 2.12 2.48 3.09; O 2.37 1.81 2.02; C 2.93 3.51 3.59; C 4.12 3.98 3.01; C 4.82 5.18 3.58; O 4.66 3.44 1.98; C 3.20 -1.34 3.78; C 4.47 -0.95 3.08; O 4.73 -1.62 2.01; C 5.27 0.08 3.58; C 6.46 0.57 3.01; C 7.16 1.76 3.58; O 6.98 0.03 1.97; C -1.48 5.47 3.83; C -0.22 5.87 3.12; O 0.05 5.20 2.06; C 0.56 6.93 3.60; C 1.73 7.43 3.02; C 2.40 8.65 3.59; O 2.30 6.90 2.00"}}, {"copies": 4, "per_nm²": 2.3, "each_further_copy_eV": {"rev-vdW-DF2": 4.16, "r²SCAN+rVV10": 4.66, "optB88-vdW": 3.95, "RPBE": 6.93, "range": "2.98 eV, 61% of their mean size (0.71 eV without RPBE)", "signs": "agree"}, "mean_of_all_copies_eV": {"rev-vdW-DF2": 4.16, "r²SCAN+rVV10": 4.7, "optB88-vdW": 3.84, "RPBE": 6.35}, "in_rev-vdW-DF2": {"copies_by_their_bonds": {"O to 1 Al (×2)": 3, "C to 1 Al and 1 Rh; C to 1 Rh; O to 1 Al (×2)": 1}, "bonds_to_the_slab_Å": {"C–Al": "2.55", "C–Rh": "2.24 to 2.28", "O–Al": "1.84 to 1.92"}, "to_the_nearest_other_copy_Å": "3.23 to 3.33", "mean_bader_charge_e": -1.06, "work_function_eV": 3.28, "largest_move_of_a_slab_atom_Å": 0.24, "structure_Å": "C 2.41 13.88 3.60; C 1.67 12.71 3.03; O 2.26 12.08 2.07; C 0.40 12.36 3.52; C -0.42 11.33 3.05; C -1.77 11.11 3.67; O -0.10 10.52 2.10; C 2.72 9.07 3.78; C 3.94 9.42 2.98; O 4.03 8.81 1.84; C 4.85 10.38 3.46; C 5.94 10.88 2.74; C 6.86 11.93 3.27; O 6.19 10.42 1.55; C -4.26 4.26 3.53; C -3.18 4.47 2.51; O -2.64 3.41 2.01; C -2.72 5.79 2.22; C -1.32 6.10 1.96; C -0.80 7.40 2.52; O -0.38 5.14 1.86; C 0.69 2.38 3.67; C 2.04 2.61 3.06; O 2.35 1.85 2.07; C 2.87 3.64 3.55; C 4.12 4.02 3.05; C 4.82 5.23 3.61; O 4.72 3.41 2.09"}}, {"copies": 5, "per_nm²": 2.8, "each_further_copy_eV": {"rev-vdW-DF2": 4.31, "r²SCAN+rVV10": 4.85, "optB88-vdW": 3.89, "RPBE": 6.79, "range": "2.90 eV, 58% of their mean size (0.96 eV without RPBE)", "signs": "agree"}, "mean_of_all_copies_eV": {"rev-vdW-DF2": 4.19, "r²SCAN+rVV10": 4.73, "optB88-vdW": 3.85, "RPBE": 6.44}, "in_rev-vdW-DF2": {"copies_by_their_bonds": {"O to 1 Al (×2)": 3, "C to 1 Al and 1 Rh; C to 1 Rh; O to 1 Al (×2)": 1, "O to 1 Al; O to 1 Al and 1 Rh": 1}, "bonds_to_the_slab_Å": {"C–Al": "2.54", "C–Rh": "2.24", "O–Al": "1.84 to 1.97", "O–Rh": "2.19"}, "to_the_nearest_other_copy_Å": "2.83 to 3.25", "mean_bader_charge_e": -1.05, "work_function_eV": 3.01, "largest_move_of_a_slab_atom_Å": 0.34, "structure_Å": "C 3.46 3.66 4.21; C 4.54 4.17 3.28; O 4.61 3.56 2.15; C 5.32 5.26 3.69; C 6.37 5.83 2.96; C 7.14 7.01 3.46; O 6.73 5.31 1.83; C 7.99 2.35 3.45; C 9.08 2.62 2.46; O 9.63 1.59 1.92; C 9.50 3.96 2.20; C 10.87 4.32 1.91; C 11.35 5.62 2.52; O 11.86 3.40 1.79; C -4.23 9.52 3.53; C -2.82 9.65 3.05; O -2.44 8.78 2.17; C -2.00 10.68 3.54; C -0.68 11.00 3.15; C 0.03 12.13 3.83; O -0.02 10.41 2.22; C -0.01 7.47 3.88; C 0.09 6.26 3.01; O 0.17 6.46 1.73; C 0.07 4.98 3.56; C 0.04 3.81 2.79; C 0.08 2.44 3.37; O -0.02 3.87 1.50; C 3.15 9.05 3.54; C 4.51 9.42 3.03; O 4.93 8.76 2.01; C 5.24 10.45 3.63; C 6.45 11.00 3.16; C 7.07 12.16 3.90; O 7.09 10.62 2.11"}}, {"copies": 6, "per_nm²": 3.4, "each_further_copy_eV": {"rev-vdW-DF2": 4.96, "r²SCAN+rVV10": 5.54, "optB88-vdW": 4.54, "RPBE": 8.0, "range": "3.46 eV, 60% of their mean size (1.00 eV without RPBE)", "signs": "agree"}, "mean_of_all_copies_eV": {"rev-vdW-DF2": 4.32, "r²SCAN+rVV10": 4.87, "optB88-vdW": 3.96, "RPBE": 6.7}, "in_rev-vdW-DF2": {"copies_by_their_bonds": {"O to 1 Al (×2)": 4, "O to 1 Al; O to 1 Al and 1 Rh": 1, "C to 1 Rh (×3); O to 1 Al; O to 2 Al": 1}, "bonds_to_the_slab_Å": {"C–Rh": "2.10 to 2.34", "O–Al": "1.84 to 1.98", "O–Rh": "2.38"}, "to_the_nearest_other_copy_Å": "3.07 to 3.31", "mean_bader_charge_e": -1.19, "work_function_eV": 2.83, "largest_move_of_a_slab_atom_Å": 0.31, "structure_Å": "C 11.37 1.71 4.09; C 10.38 1.10 3.13; O 10.43 1.55 1.92; C 9.50 0.10 3.58; C 8.55 -0.53 2.77; C 7.87 -1.79 3.19; O 8.28 -0.06 1.59; C -3.68 8.75 4.31; C -2.69 9.31 3.32; O -2.74 8.85 2.13; C -1.80 10.31 3.75; C -0.73 10.82 3.01; C -0.10 12.12 3.38; O -0.25 10.20 1.97; C 6.70 9.57 4.26; C 7.58 10.38 3.34; O 7.37 10.25 2.09; C 8.58 11.16 3.94; C 9.58 11.94 3.35; C 10.49 12.72 4.27; O 9.77 12.09 2.09; C 5.98 3.00 4.31; C 4.92 3.20 3.26; O 5.32 3.24 2.04; C 3.58 3.37 3.66; C 2.47 3.32 2.81; C 1.13 3.83 3.24; O 2.57 2.84 1.61; C 6.11 6.52 3.16; C 4.77 7.05 2.77; O 4.66 7.60 1.59; C 3.67 6.97 3.61; C 2.34 7.19 3.21; C 1.28 7.44 4.25; O 1.94 7.18 1.99; C 12.81 6.01 2.88; C 12.33 5.29 1.65; O 13.33 4.24 1.28; C 11.04 4.57 1.85; C 9.78 5.17 2.11; C 8.84 4.44 3.03; O 9.59 6.52 2.06"}}, {"copies": 7, "per_nm²": 4.0, "each_further_copy_eV": {"rev-vdW-DF2": 5.7, "r²SCAN+rVV10": 6.18, "optB88-vdW": 5.24, "RPBE": 7.92, "range": "2.68 eV, 43% of their mean size (0.94 eV without RPBE)", "signs": "agree"}, "mean_of_all_copies_eV": {"rev-vdW-DF2": 4.52, "r²SCAN+rVV10": 5.05, "optB88-vdW": 4.14, "RPBE": 6.87}, "in_rev-vdW-DF2": {"copies_by_their_bonds": {"O to 1 Al (×2)": 2, "O to 1 Al": 2, "O to 1 Al; O to 1 Rh": 1, "O to 1 Al; O to 2 Al": 1, "O to 1 Al; O to 1 Al and 1 Rh": 1}, "bonds_to_the_slab_Å": {"O–Al": "1.85 to 2.30", "O–Rh": "2.23 to 2.30"}, "to_the_nearest_other_copy_Å": "2.70 to 3.10", "mean_bader_charge_e": -0.94, "work_function_eV": 3.18, "largest_move_of_a_slab_atom_Å": 0.37, "structure_Å": "C 0.57 5.64 4.55; C -0.37 5.29 3.42; O 0.17 5.19 2.25; C -1.73 5.12 3.71; C -2.69 4.61 2.83; C -4.13 4.89 3.05; O -2.34 3.92 1.80; C 8.46 -0.83 6.32; C 8.29 -0.74 4.80; O 8.98 -1.49 4.09; C 7.36 0.23 4.32; C 7.10 0.53 2.99; C 6.31 1.74 2.66; O 7.50 -0.19 1.97; C 18.52 -0.30 4.11; C 17.36 -0.16 3.14; O 17.37 -0.89 2.12; C 16.35 0.77 3.52; C 15.08 0.91 2.99; C 14.15 1.93 3.57; O 14.60 0.18 2.03; C 8.57 9.50 3.02; C 7.18 9.12 2.67; O 6.79 9.30 1.42; C 6.30 8.61 3.60; C 4.99 8.16 3.31; C 4.14 7.65 4.44; O 4.47 8.16 2.14; C 7.76 5.99 4.51; C 6.92 5.47 3.38; O 7.45 5.48 2.21; C 5.64 4.98 3.70; C 4.75 4.41 2.80; C 3.41 3.91 3.20; O 5.09 4.29 1.55; C 11.23 0.18 2.61; C 10.38 1.33 3.02; O 9.70 1.92 2.07; C 10.37 1.68 4.37; C 9.47 2.55 5.06; C 9.77 2.80 6.54; O 8.48 3.11 4.57; C 1.45 9.04 3.00; C 0.03 8.91 2.62; O -0.33 9.23 1.39; C -0.94 8.50 3.52; C -2.30 8.34 3.22; C -3.25 8.20 4.38; O -2.82 8.33 2.05"}}, {"copies": 8, "per_nm²": 4.5, "each_further_copy_eV": {"rev-vdW-DF2": 5.38, "r²SCAN+rVV10": 6.05, "optB88-vdW": 5.06, "RPBE": 7.95, "range": "2.89 eV, 47% of their mean size (0.99 eV without RPBE)", "signs": "agree"}, "mean_of_all_copies_eV": {"rev-vdW-DF2": 4.62, "r²SCAN+rVV10": 5.18, "optB88-vdW": 4.26, "RPBE": 7.01}, "in_rev-vdW-DF2": {"copies_by_their_bonds": {"O to 1 Al; O to 2 Al and 1 Rh": 4, "O to 1 Al": 4}, "bonds_to_the_slab_Å": {"O–Al": "1.85 to 2.36", "O–Rh": "2.35 to 2.38"}, "to_the_nearest_other_copy_Å": "2.85 to 2.97", "mean_bader_charge_e": -0.91, "work_function_eV": 3.55, "largest_move_of_a_slab_atom_Å": 0.38, "structure_Å": "C 0.79 5.96 4.52; C -0.05 5.53 3.36; O 0.49 5.52 2.20; C -1.40 5.17 3.62; C -2.30 4.76 2.67; C -3.72 4.51 2.98; O -1.90 4.56 1.41; C 3.15 -0.41 2.57; C 2.63 0.92 2.99; O 2.36 1.78 2.04; C 2.48 1.17 4.34; C 1.70 2.22 4.94; C 1.60 2.22 6.46; O 1.09 3.09 4.30; C 6.88 -1.10 6.56; C 7.29 -0.84 5.11; O 8.26 -1.47 4.65; C 6.53 0.14 4.40; C 6.64 0.53 3.07; C 5.98 1.80 2.67; O 7.28 -0.11 2.13; C 14.15 -1.12 6.56; C 14.59 -0.84 5.12; O 15.57 -1.47 4.67; C 13.84 0.14 4.40; C 13.95 0.53 3.07; C 13.29 1.80 2.67; O 14.60 -0.11 2.13; C 8.79 9.03 2.87; C 7.34 8.94 2.62; O 6.90 9.25 1.41; C 6.45 8.53 3.58; C 5.09 8.22 3.35; C 4.26 7.78 4.52; O 4.52 8.28 2.20; C 8.12 5.96 4.51; C 7.27 5.53 3.36; O 7.81 5.52 2.19; C 5.93 5.17 3.62; C 5.02 4.76 2.67; C 3.60 4.51 2.99; O 5.42 4.56 1.41; C 10.46 -0.41 2.56; C 9.96 0.92 2.99; O 9.68 1.78 2.04; C 9.83 1.16 4.35; C 9.08 2.21 4.96; C 9.01 2.20 6.49; O 8.45 3.09 4.35; C 1.47 9.03 2.87; C 0.02 8.94 2.62; O -0.43 9.25 1.41; C -0.88 8.54 3.59; C -2.23 8.23 3.36; C -3.06 7.79 4.52; O -2.80 8.28 2.21"}}, {"copies": 9, "per_nm²": 5.1, "mean_of_all_copies_eV": {"rev-vdW-DF2": 4.94, "r²SCAN+rVV10": 5.5, "optB88-vdW": 4.58, "RPBE": 7.37}, "in_rev-vdW-DF2": {"copies_by_their_bonds": {"H to 1 Rh; O to 1 Al": 5, "O to 1 Al; O to 2 Al and 1 Rh": 2, "O to 1 Al": 1, "O to 1 Al; O to 1 Al and 1 Rh": 1}, "bonds_to_the_slab_Å": {"H–Rh": "1.93 to 1.99", "O–Al": "1.82 to 2.12", "O–Rh": "2.29 to 2.32"}, "to_the_nearest_other_copy_Å": "2.57 to 2.96", "mean_bader_charge_e": -0.86, "work_function_eV": 4.02, "largest_move_of_a_slab_atom_Å": 1.17, "structure_Å": "C -3.73 13.86 2.97; C -4.66 12.75 3.36; O -5.14 12.05 2.36; C -4.88 12.57 4.72; C -5.64 11.60 5.46; C -5.50 11.68 6.98; O -6.37 10.71 4.99; C -0.13 4.37 4.52; C 0.12 5.28 3.36; O -0.13 4.84 2.17; C 0.59 6.57 3.64; C 0.99 7.49 2.69; C 1.03 8.94 3.00; O 1.28 7.07 1.47; C 7.49 -0.31 6.60; C 7.66 -0.25 5.09; O 8.79 -0.19 4.59; C 6.43 -0.16 4.34; C 6.26 -0.07 2.98; C 4.96 0.44 2.45; O 7.18 -0.36 2.08; C -2.57 7.63 7.16; C -2.00 7.67 5.75; O -1.12 8.50 5.46; C -2.55 6.70 4.83; C -2.48 6.70 3.45; C -3.17 5.60 2.70; O -1.88 7.62 2.75; C 5.58 6.28 2.61; C 6.83 5.63 3.06; O 7.68 5.36 2.10; C 7.00 5.51 4.42; C 8.21 5.27 5.16; C 8.05 4.84 6.61; O 9.34 5.40 4.68; C 6.53 11.93 2.82; C 5.98 10.61 2.54; O 5.99 10.15 1.28; C 5.39 9.84 3.52; C 4.41 8.88 3.23; C 3.72 8.27 4.42; O 4.04 8.55 2.04; C 11.75 2.39 5.79; C 11.45 2.55 4.31; O 12.36 2.55 3.47; C 10.05 2.67 3.99; C 9.49 2.69 2.74; C 8.03 2.53 2.61; O 10.21 2.67 1.61; C -6.02 8.18 2.94; C -4.70 8.72 2.54; O -4.17 8.26 1.39; C -3.97 9.53 3.39; C -2.76 10.14 3.09; C -2.06 10.94 4.14; O -2.19 10.03 1.90; C 4.45 2.65 6.70; C 4.99 2.92 5.30; O 6.17 2.63 5.05; C 4.04 3.49 4.38; C 4.06 3.71 3.01; C 2.87 4.42 2.45; O 4.99 3.39 2.15"}}], "denser_layers": "The search stopped once further copies bound over 3.5 eV more weakly than a lone one on PET-MAD. The last rows may lie past any real saturation.", "lower_structures": ["In rev-vdW-DF2, with 9 in the cell, a start in which a copy rose out of contact with the slab ended 0.48 eV a cell lower, so that layer is at best metastable."], "whether_the_methods_agree_on_further_copies": {"margin_eV": 0.05, "on_each_member's_sign": {"agree": 8, "disagree": 0}, "on_each_pair's_order": {"agree": 16, "disagree": 6, "too_close_to_tell": 6}}, "doubts": ["Some of these results are doubtful; see the notes after them."], "notes_on_the_results": {"doubts": ["With 9 in the cell, atoms of the slab move by up to 1.2 Å, which the listed structures don't show. So those energies include a lifting of atoms or a rebuilding of the face, which wasn't searched for itself. They can lie several eV a cell above the lowest, so no further copy's energy is listed between such a row and the next."]}, "run_times": ["a search for a fragment's layers with the learned potential PET-MAD (238 atoms): 8,751 s on 16 vCPUs (AMD EPYC).", "anneals by molecular dynamics, and relaxations with a learned potential, and not DFT, 9 runs (126 to 238 atoms): 105 to 172 s each on one shared H100.", "relaxations with a learned potential, and not DFT, 9 runs (126 to 238 atoms): 3 to 11 s each on one shared H100.", "rev-vdW-DF2 relaxation of a slab in our DFT code, 38 runs (112 to 238 atoms): 66 to 3,100 s each on 16 vCPUs (AMD EPYC, Intel Xeon).", "rev-vdW-DF2 single point on a slab in our DFT code, with a search for lower electronic states, 11 runs (112 to 238 atoms): 45 to 628 s each on 16 vCPUs (AMD EPYC).", "r²SCAN+rVV10 single point on a slab in our DFT code, with a search for lower electronic states, 10 runs (112 to 238 atoms): 139 to 389 s each on 16 vCPUs (AMD EPYC).", "optB88-vdW single point on a slab in our DFT code, with a search for lower electronic states, 10 runs (112 to 238 atoms): 38 to 97 s each on 16 vCPUs (AMD EPYC).", "RPBE single point on a slab in our DFT code, with a search for lower electronic states, 10 runs (112 to 238 atoms): 46 to 75 s each on 16 vCPUs (AMD EPYC)."]}